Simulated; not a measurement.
{"formula": "Ni2NbAl", "space_group": "Fm-3m", "property": "an error bar on a formation energy", "method": {"name": "BEEF-vdW's ensemble, starting from the crystal as relaxed in r²SCAN", "program": "VASP 6.6.1", "settings": {"compare": "elements"}, "run_in": "BEEF-vdW", "as_run": ["Energies in BEEF-vdW, by VASP. Each spread is one standard deviation over its ensemble of functionals, with the structures and densities held.", "The crystal was relaxed again in BEEF-vdW, without spin, as its ground state had no moments, and its volume grew by 3.3%."], "by_quantity": ["formation energy: BEEF-vdW, with its ensemble's spread"], "in_general": "The crystal, its elements and competing phases are relaxed in BEEF-vdW, which has an ensemble of variants (Wellendorff et al., 2012). All variants are GGAs with the same dispersion, so their spread misses shared errors. Of our 124 nonmagnetic compounds, 65% had a measured enthalpy within one spread. BEEF-vdW's formation enthalpies averaged 0.18 eV per atom too shallow for insulators, 0.12 for carbides, nitrides and borides, and about right for intermetallics. VASP gives the energies, their parts, forces and stresses, and ASE makes the ensemble's members from the parts. Our own scripts step the structures to their minima, take differences between phases, and work out the members' spread and shares."}, "notes": ["Energies in BEEF-vdW, by VASP. Each spread is one standard deviation over its ensemble of functionals, with the structures and densities held.", "It wasn't set against any competing phase."], "values": {"formation_energy_in_BEEF-vdW_in_eV_per_atom": -0.439, "spread_of_the_formation_energy_over_BEEF-vdW's_ensemble_in_eV_per_atom": 0.033}, "structure": {"cell": {"a": 5.948}, "sites": [["Ni", "8c", 0.25, 0.25, 0.25], ["Nb", "4a", 0, 0, 0], ["Al", "4b", 0.5, 0.5, 0.5]], "relaxed_in": "r²SCAN", "starting_structure": "a calculated one from the Materials Project"}, "notes_on_the_results": {"notes": ["The crystal was relaxed again in BEEF-vdW, without spin, as its ground state had no moments, and its volume grew by 3.3%.", "Formation energy: −0.439 eV per atom, with a spread of 0.033, from ferromagnetic fcc Ni (space group Fm-3m), bcc Nb (space group Im-3m) and fcc Al (space group Fm-3m)."], "on_the_method": {"uncertainty_of_the_calculation": {"formation energy": "0.03 eV per atom"}}}, "run_times": {"this_calculation": ["VASP, BEEF-vdW single point (4 atoms, 5×5×5 k-mesh, light settings): 16 s on 16 vCPUs (AMD EPYC).", "The learned potential PET-OMat, finite-difference Hessian to precondition DFT's relaxation, 2 runs (4 atoms): 9 to 10 s each on 4 vCPUs (Intel Xeon).", "VASP, BEEF-vdW relaxation, 2 runs (4 atoms, 3 steps): 48 s (7×7×7 k-mesh) and 1.9 min (2,000 k-points) on 16 vCPUs (Intel Xeon).", "VASP, BEEF-vdW single point with its error ensemble, 4 runs: from 16 s (1 atom, 19×19×19 k-mesh) to 64 s (4 atoms, 2,000 k-points) on 16 vCPUs (AMD EPYC), summing to 2.4 min.", "Together these used 86 vCPU-minutes."]}}